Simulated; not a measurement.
{"formula": "RbFeBr3", "space_group": "P-1", "property": "refractive index and optical absorption", "method": {"name": "r²SCAN+U+rVV10 by independent particles, moved to HSE06's gap, without excitons, local fields, phonons or spin–orbit coupling", "program": "dft", "known_error": "We have no test on magnets, and in our tests on 54 other crystals with direct gaps over 1.2 eV, it missed the refractive index measured below the gap by 3% on average."}, "notes": ["In a magnet one shift for all transitions is crude, and those within an ion's own shell, which colour many such crystals, are missing.", "The onsets share the error of HSE06's gap. In our tests on 44 magnetic insulators of 3d metals, HSE06 missed the measured gap, mostly an edge of absorption, by 0.7 eV on average, and was usually too wide.", "The remaining notes are on the crystal's structure and ground state.", "In our tests on five chlorides and bromides, the gap in r²SCAN with a U was up to 1.5 eV too narrow.", "r²SCAN+U+rVV10 can choose the wrong magnetic order, or give one to a crystal that really has none."], "caution": "The crystal's structure or ground state is in some doubt; see the notes after the results.", "structure": {"cell": {"a": 7.12, "b": 8.057, "c": 6.948, "alpha": 62.89, "beta": 65.17, "gamma": 82.94}, "sites": [["Rb", "2i", 0.1532, 0.3455, 0.2368], ["Fe", "2i", 0.4242, 0.0841, 0.7425], ["Br", "2i", 0.2388, 0.9221, 0.2194], ["Br", "2i", 0.3585, 0.7848, 0.741], ["Br", "2i", 0.2239, 0.3563, 0.6962]], "relaxed_in": "r²SCAN+U+rVV10 (U = 2.5 eV on Fe)", "starting_structure": "a calculated one from the Open Quantum Materials Database"}, "values": {"refractive_index_at_long_wavelengths": 1.78, "electronic_permittivity": 3.18, "refractive_index_at_589_nm": 1.82, "refractive_index_at_589_nm_by_polarisation": {"at 30° from a": 1.79, "at 22° from c": 1.83, "at 29° from b": 1.85}, "birefringence_at_long_wavelengths": 0.048, "birefringence_at_589_nm": 0.056, "abbe_number": 28, "onset_of_direct_absorption_at_1_per_μm_eV": 3.91, "onset_above_band_gap_eV": 0.01, "onset_of_direct_absorption_at_10_per_μm_eV": 4.8, "direct_absorption_at_589_nm_per_μm": 0, "efficiency_of_an_ideal_solar_cell_0.5_μm_thick_by_direct_absorption_percent": 0.1}, "ground_state": {"method": "r²SCAN+U+rVV10", "program": "dft", "energy_above_hull_meV_per_atom": 40, "magnetic_order": "antiferromagnetic"}, "notes_on_the_results": {"notes": ["Every transition is moved up by 0.71 eV, which makes the least direct gap 3.91 eV, as in HSE06. That is also its band gap, to within 0.02 eV.", "The transition across r²SCAN+U+rVV10's least direct gap is weak: its Kane energy 2|p|²/m is 0.03 eV, as a mean over polarisations. That is summed over the 2 transitions within about 0.03 eV of the lowest. The first transition at that point whose mean Kane energy is 1 eV or more lies 1.79 eV higher.", "Some polarisation reaches 1 per μm at 3.91 eV, and at 4.22 eV all of them do, a spread of 0.31 eV. The first polarisation lies at 16° from c and the last at 52° from c, 50° apart. In between, the strongest absorption falls back to 0.03 per μm, at 4.08 eV.", "Up to 11 eV, the mean ε₂, smoothed by 0.1 eV, has peaks of 1.2 at 5.1 eV and 4.6 at 9.3 eV.", "The remaining notes are on the crystal's structure and ground state.", "The crystal's relaxation moved far from the starting structure.", "The crystal lies 40 meV per atom above another structure of this formula, one built by analogy with a form of RbMnBr₃, in space group P6_3/mmc."]}, "run_times": {"this_property": ["HSE06 single point with band energies (20 atoms, 12 k-points, bands at 8 k-points, spin-polarised): 58 s on 32 vCPUs (Intel Xeon).", "r²SCAN+U+rVV10 single point with independent-particle optics (20 atoms, 72 k-points, 223 bands, k·p interpolation between the k-points, spin-polarised): 4.1 min on 16 vCPUs (Intel Xeon).", "r²SCAN+U+rVV10 single point with independent-particle optics (20 atoms, 72 k-points, 1 k-point for the optics, 66 empty bands, spin-polarised): 2.3 min on 16 vCPUs (Intel Xeon).", "Together these used 2.2 vCPU-hours."]}}